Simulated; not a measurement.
{"fragment": "cyclo[CH2CH2CH2CH2CH2CH]", "formula": "C6H11", "face": "CsCl-type RuSi(110)", "about": "Part of a network of reactions for the thermal atomic layer deposition of RuSi on itself. The slab was cut from the crystal at rev-vdW-DF2's lattice (a = 2.931 Å), and is 6.3 Å thick, with its lowest 50% of atoms held and Ru and Si outermost. In rev-vdW-DF2 it had the lowest surface energy of 8 endings of 5 low-index faces that aren't polar, each in its smallest cell, at chemical potentials midway between those of the film's equilibria with its two neighbouring solids. In rev-vdW-DF2's tests of this slab with Cl, CO and an adatom, a finer k-mesh than the energies' moved an energy of adsorption by up to 0.03 eV (1.5%), a wider cell (where the site was the same) by 0.02 eV (1.1%), and more held layers by 0.04 eV (2.2%), where the percentages are of those energies' mean size. The film is taken to be this form of the crystal, though it may grow in another, or be amorphous.", "method": "Plane-wave PAW DFT. rev-vdW-DF2 made the structures and vibrations, from starts that learned potentials proposed, and r²SCAN+rVV10, optB88-vdW and RPBE are single points on those structures. optB88-vdW is close kin to rev-vdW-DF2, so their agreement shows little, and RPBE has no dispersion, so it binds large fragments too weakly. A star marks what is adsorbed. Each fragment is alone in its cell on a clean face, where a film that grows is crowded and rough. Energies are electronic, with no zero-point energy unless they say so. The slab is Ru32Si32, with its lowest 32 atoms held, in a cell of 0.97 nm² by 25 Å, with a dipole correction. Its k-mesh is 2×2 shifted for structures and 3×3 for energies, which are extrapolated from a Gaussian smearing of 0.2 eV. Each energy had a search for lower electronic states. rev-vdW-DF2's also tested for a magnet, and the other methods have spin only where it found one. Free molecules and solids were relaxed in rev-vdW-DF2 too, in cells and meshes of their own, and each method has one cutoff for them and the slab. Atoms count as bonded within 1.22 times the sum of their covalent radii plus 0.1 Å, and hollows of different stacking aren't told apart. Wavenumbers are with the slab held still, so by the reduced mass the stretch of a bond to one of its atoms is too low, by up to about half where that atom is much the lighter.", "search": "The learned potential PET-MAD relaxed 112 starts, which were made by docking it at random sites. It then tried 96 changes to the lowest. Another learned potential relaxed 144 more starts. DFT relaxed 5 of the proposed structures.", "known_errors": ["Against 9 binding energies of H, O and small molecules on Ru, Rh and Ir, derived from measurements, the mean absolute error was 0.33 eV (29% of the mean size) in rev-vdW-DF2, 0.49 (43%) in r²SCAN+rVV10, 0.33 (29%) in optB88-vdW and 0.29 (25%) in RPBE. In rev-vdW-DF2, all of them were too strong. RPBE's error is mostly that of NH₃ and two alkanes, which it binds too weakly or not at all. In rev-vdW-DF2, 7 differences between them of over 0.2 eV (0.61 on average) were 25% off, and 100% had the right sign. So rev-vdW-DF2 missed our pass mark (0.2 eV and 25%, with differences under 50% off and 85% right in sign). Trends between faces are barely tested. No measured case had a halogen, a precursor or a large ligand, or was on Mo or a compound.", "A random 75 early fragments were searched again, about three times as hard and from another seed. In rev-vdW-DF2 that found a state over 0.1 eV lower (3% of a mean formation energy) in 6 of them, by at most 0.8 eV. The larger ones among them had had about 50 to 65 starts on PET-MAD, where later ones have 112."], "first_starts_that_became_something_else_on_PET-MAD": {"cyclo[CH2CH2CH2CH2CHCH]* + H*": 6}, "formation_energy_eV": {"reaction": "6 CH4(g) → cyclo[CH2CH2CH2CH2CH2CH]* + 6.5 H2(g)", "rev-vdW-DF2": 4.01, "r²SCAN+rVV10": 4.54, "optB88-vdW": 3.88, "RPBE": 6.09, "range": "2.21 eV, 48% of their mean size (0.66 eV without RPBE)", "signs": "agree"}, "in_rev-vdW-DF2": {"bonded": "C to 1 Si", "bonds_to_the_slab_Å": {"C1–Si(s)": [1.98]}, "own_bonds_Å": {"C1–C3": 1.53, "C3–C6": 1.52, "C6–C9": 1.53, "C9–C12": 1.53, "C1–C15": 1.53, "C12–C15": 1.52}, "bader_charge_e": -0.51, "bader_charges_e": {"C1": -0.56, "C3": 0.04, "C6": 0.03, "C9": 0.04, "C12": 0.03, "C15": 0.04}, "work_function_eV": {"clean": 5.14, "with_it": 4.23}, "largest_move_of_a_slab_atom_Å": 0.61, "poses_and_their_eV_above_it_on_the_structures_mesh": [["C to 1 Si", 0.0], ["C to 1 Ru", 0.13], ["C to 1 Ru", 0.14], ["C to 1 Si", 0.17], ["C to 1 Ru", 0.21]], "structure_Å": "C1 0.00 0.00 2.59; H2 0.89 -0.63 2.79; C3 -1.24 -0.66 3.21; H4 -1.40 -1.67 2.79; H5 -1.04 -0.81 4.29; C6 -2.48 0.20 3.05; H7 -2.74 0.25 1.95; H8 -3.37 -0.28 3.50; C9 -2.30 1.62 3.56; H10 -2.25 1.59 4.67; H11 -3.17 2.24 3.31; C12 -1.01 2.27 3.05; H13 -0.86 3.27 3.51; H14 -1.15 2.50 1.95; C15 0.21 1.38 3.21; H16 0.42 1.25 4.29; H17 1.11 1.88 2.79; Si(s) -0.04 0.03 0.61"}, "run_times": ["a search for a fragment's poses with the learned potential PET-MAD (81 atoms): 407 s on 16 vCPUs (AMD EPYC).", "relaxations with a learned potential, and not DFT (81 atoms): 17 s on one shared H100.", "rev-vdW-DF2 relaxation of a slab, 6 runs (64 to 81 atoms): 22 to 242 s each on 16 vCPUs (AMD EPYC, Intel Xeon).", "rev-vdW-DF2 single point on a slab, with a search for lower electronic states, 3 runs (64 to 81 atoms): 13 to 194 s each on 16 vCPUs (AMD EPYC).", "r²SCAN+rVV10 single point on a slab, with a search for lower electronic states, 2 runs (64 to 81 atoms): 79 to 190 s each on 16 vCPUs (AMD EPYC, Intel Xeon).", "optB88-vdW single point on a slab, with a search for lower electronic states, 2 runs (64 to 81 atoms): 22 to 125 s each on 16 vCPUs (AMD EPYC, Intel Xeon).", "RPBE single point on a slab, with a search for lower electronic states, 2 runs (64 to 81 atoms): 19 to 61 s each on 16 vCPUs (AMD EPYC, Intel Xeon).", "rev-vdW-DF2 force constants of an adsorbate by finite differences in the DFT code, 3 runs (81 atoms): 339 to 552 s each on 16 vCPUs (AMD EPYC)."]}